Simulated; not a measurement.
{"title": "the dangling bond of (*Ge)₂(*GeH)Ge• taking F from CH₂F₂, on Ge(100)-(2×1), with one H on each dimer atom", "sort": "a dangling bond's halogenation", "process": "chemical etching, by neutral molecules or atoms in a vacuum, with no ions, light or solvent", "equation": "(*Ge)₂(*GeH)Ge• + CH₂F₂(g) → (*Ge)₂(*GeH)GeF + CH₂F(g)", "notation": "A star marks an atom that is bound to the rest of the solid, a dot a dangling bond, and (g) one molecule or atom in the gas.", "surface": "Ge(100)-(2×1), with one H on each dimer atom. On the reacting Ge atom, H was taken off, which leaves a dangling bond.", "molecules": ["CH₂F₂, difluoromethane"], "series": [{"series": "A dangling bond takes a halogen from a molecule (the surface: Ge(100)-(2×1), with one H on each dimer atom; the site: 1; the atom's end groups: none; the atom's bonds to the solid: 3)", "what_changes": "the etchant", "here": "CH₂F₂"}, {"series": "A dangling bond takes a halogen from a molecule (the etchant: CH₂F₂; the atom's end groups: none; the atom's bonds to the solid: 3)", "what_changes": "the surface and its site", "here": "Ge(100)-(2×1), with one H on each dimer atom; site 1; (*Ge)₂(*GeH)Ge"}], "method": {"slab": "The slab was cut from the bulk crystal, with 7 atomic layers and an H-capped back. The lowest 2 layers and their H are held. For this record DFT relaxed all but the 32 held atoms of the slab's 79 (Ge₅₆H₂₃), in a periodic cell of 11.31 by 11.31 Å at 90° (1.28 nm²) that is 27.5 Å high. The cell's sides and the held atoms' places were set beforehand, with our DFT code, another plane-wave PAW code.", "dft": "Plane-wave PAW DFT in VASP 6.6.1, with a cutoff of 500 eV, a 2×2 mesh of k-points shifted from Γ by 0.5 and 0.5 of a step, Gaussian smearing of 0.01 eV and a dipole correction. Each gas is one molecule in a box, at the same cutoff. The PAW datasets are VASP's C_GW_new, F_GW_new, Ge_GW, Ge_d and H_GW, whose projectors are applied in real space on slabs. Of an element's two, the one with the d shell as valence is for its atoms in the bonds that the search named, those that leave, those bound to N, O or F before the step, and a gas's. Structures were converged on r²SCAN+rVV10's own forces, to 0.045 eV/Å unless a doubt says otherwise, by our optimiser, in which a learned potential only chooses the next point. Each energy is then a single point from a fresh start, with its total moment held at a whole number. Where a closed shell on a slab had orbitals that polarise easily, or a narrow gap, a start with opposed moments was tried too, and a triplet if that won, if the gap was narrow or, in r²SCAN+rVV10, if one atom had filled and empty levels close together. A molecule with a small gap was tried at other total moments. Other methods began from r²SCAN+rVV10's moments, and on a slab kept an open shell's total. The lowest state is given, and that search can miss a lower one. The values in HSE06-D3(BJ), rev-vdW-DF2 and RPBE are such single points on r²SCAN+rVV10's structures, and not those methods' own minima or saddles. RPBE has no dispersion term, so can put a state that dispersion binds, as it does a large adsorbed molecule, far too high. Short launches in RPBE start each run, seed its spins, and print the charges of r²SCAN+rVV10's orbitals, which they then hold still. Their energies and forces, of which VASP can warn, aren't used. HSE06's exact exchange is on VASP's coarser grid (PRECFOCK = Fast), which by an estimate puts about 1% of such cases off by 0.02 to 0.05 eV, or over 10% of a small value.", "search": "Paths were searched with the potential PET-MAD (PET-MAD-S 1.6, learned from r²SCAN without spin), with D3(BJ) added. From 1 choice of reacting atoms it relaxed 112 poses with the bonds half made, tried to climb from 17 of them to saddles, and drove the bonds from 10 other starts, and found 3 paths, repeats included. 2 of the lowest paths were then tried in DFT. The record gives one that runs downhill from the gas if there is one, and otherwise the lowest, preferring those without side reactions. Each saddle has a negative curvature in DFT, and was followed down on both sides. A lower path, or another reaction altogether, may exist. Any barrier between the gas and the path's start wasn't searched for in DFT. Beside those counts, a second search from 40 new starts, with another learned potential, offered DFT two further paths. The path that is given came from it. The lowest product was also sought by a second search, from new starts.", "clusters": "A value “on a cluster” is the slab's in HSE06-D3(BJ), plus the named method's less HSE06-D3(BJ)'s on CH11F2Ge4, which is cut from each structure around the reacting atoms, with H on its 8 cut bonds. A gas is its own cluster. Those runs are PySCF's, all-electron and scalar-relativistic (X2C), with density fitting and no counterpoise correction. The functionals are in x2c-TZVPPall with added diffuse functions, and the VV10 and rVV10 terms are evaluated on densities that were converged without them. Whatever the cluster leaves out, such as most of a molecule's binding by dispersion, stays the hybrid's. As a test of the cut, the change from r²SCAN+rVV10 to HSE06-D3(BJ) in the barrier differs by 0.03 eV between cluster and slab, or 2% of that value. In six steps of deposition, ωB97M-V's values on a cluster lay a mean 0.07 eV (6%) from its values on the whole slab in our DFT code, mostly binding more, and 0.19 eV (25%) for one adsorption.", "zero_point_terms": "They are harmonic, from the vibrations of 10 atoms at and around the reacting bonds, with all the others held. DFT's are from central differences of 0.03 Å, which soften the turning of an X–H, so that a free H₂'s or HF's reads up to about 200i cm⁻¹. "}, "known_errors": ["For five abstractions of H from silanes and germane by H or Br atoms in the gas, whose measured activation energies are 0.03 to 0.22 eV, r²SCAN+rVV10 and HSE06-D3(BJ) gave no barrier, and CCSD(T) on r²SCAN+rVV10's paths was 67% too low, so all missed our mark. These checks, and any counts of repeated searches, are from calculations in our DFT code, another code. The quickest 26 of 28 steps that were searched afresh in both codes had the same sort of outcome, though in one a search found only a part of the path. Their r²SCAN+rVV10 barriers and other energies differed by a mean 0.018 eV (under 2%), and by at most 0.05 eV but for two reaction energies (0.13 and 0.28 eV), whose searches probably found different products. The other 2 weren't compared.", "In a random 44 steps with a whole barrier, a harder search from another seed moved that by a mean 0.04 eV (3%), and lowered no highest saddle by over 0.05 eV, but in two it found only a barrier 0.3 or 0.5 eV (5 or 48%) higher. Of eight with a partial or stray path, it lowered one by 1.05 eV (75% of those barriers' mean). Of 11 with no barrier, it gave a saddle in one. ", "Energies are electronic ones, extrapolated to no smearing, with no zero-point, thermal or entropy terms and no spin–orbit coupling. They hold for this slab and coverage, and the slab's size wasn't varied for this case."], "doubts": ["Semilocal DFT spreads an unpaired electron too widely, which usually lowers a radical's barriers, and can remove them."], "reacting_bonds": {"mechanism_searched": "The reacting Ge atom takes F from the molecule, whose rest leaves as a radical. Its taking H instead wasn't searched, and may be easier.", "site_and_mechanism": "directly", "bonds_to_form": ["Ge49–F83"], "bonds_to_break": ["F83–C80"]}, "outcome": "One saddle was found on the path.", "values": [{"quantity": "barrier", "definition": "The energy of the saddle less that of the path's start.", "eV": {"r²SCAN+rVV10": 1.22, "HSE06-D3(BJ)": 1.48, "rev-vdW-DF2": 1.06, "RPBE": 1.07, "ωB97M-V on a cluster": 1.67}, "agreement": "The slab's 3 methods with dispersion span 0.42 eV, or 34% of r²SCAN+rVV10's value.", "zero_point_term_to_add_eV": {"r²SCAN+rVV10": -0.1}}, {"quantity": "saddle's energy from the gas", "definition": "The energy of the saddle less that of the reactants apart. It's negative where the saddle lies below the gas's level.", "eV": {"r²SCAN+rVV10": 1.0, "HSE06-D3(BJ)": 1.28, "rev-vdW-DF2": 0.86, "RPBE": 1.22, "ωB97M-V on a cluster": 1.46}, "agreement": "The slab's 3 methods with dispersion agree on the sign, and span 0.42 eV, or 42% of r²SCAN+rVV10's value. RPBE, without dispersion, has the same sign as r²SCAN+rVV10.", "zero_point_term_to_add_eV": {"r²SCAN+rVV10": -0.08}}, {"quantity": "reverse barrier", "definition": "The energy of the saddle less that of the path's end.", "eV": {"r²SCAN+rVV10": 0.96, "HSE06-D3(BJ)": 1.05, "rev-vdW-DF2": 0.61, "RPBE": 0.64, "ωB97M-V on a cluster": 1.27}, "agreement": "The slab's 3 methods with dispersion span 0.44 eV, or 46% of r²SCAN+rVV10's value.", "zero_point_term_to_add_eV": {"r²SCAN+rVV10": 0.04}}, {"quantity": "largest rise", "definition": "Each method's own largest rise from one state to a later one, between the reactants and the products, among the states that it calculated. In r²SCAN+rVV10 it's from the path's start to the saddle.", "eV": {"r²SCAN+rVV10": 1.22, "HSE06-D3(BJ)": 1.48, "rev-vdW-DF2": 1.06, "RPBE": 1.22, "ωB97M-V on a cluster": 1.67}, "agreement": "The slab's 3 methods with dispersion span 0.42 eV, or 34% of r²SCAN+rVV10's value.", "zero_point_term_to_add_eV": {"r²SCAN+rVV10": -0.1}}, {"quantity": "adsorption energy", "definition": "The energy of the path's start less that of the reactants apart. It's negative where the gas binds, before it reacts. Only places near the reacting sites were searched.", "eV": {"r²SCAN+rVV10": -0.22, "HSE06-D3(BJ)": -0.2, "rev-vdW-DF2": -0.2, "RPBE": 0.15, "ωB97M-V on a cluster": -0.21}, "agreement": "The slab's 3 methods with dispersion agree on the sign, and span 0.02 eV, or 9% of r²SCAN+rVV10's value. RPBE, without dispersion, has the opposite sign to r²SCAN+rVV10.", "zero_point_term_to_add_eV": {"r²SCAN+rVV10": 0.02}}, {"quantity": "reaction energy", "definition": "The energy of the products apart less that of the reactants apart. It's negative where the step releases energy. The surface after was relaxed from this path's end, and may not be in its lowest form.", "eV": {"r²SCAN+rVV10": 0.3, "HSE06-D3(BJ)": 0.44, "rev-vdW-DF2": 0.48, "RPBE": 0.44, "ωB97M-V on a cluster": 0.42}, "agreement": "The slab's 3 methods with dispersion agree on the sign, and span 0.18 eV, or 60% of r²SCAN+rVV10's value. RPBE, without dispersion, has the same sign as r²SCAN+rVV10.", "zero_point_term_to_add_eV": {"r²SCAN+rVV10": -0.16}}, {"quantity": "reaction energy before anything leaves", "definition": "The energy of the path's end less that of the reactants apart.", "eV": {"r²SCAN+rVV10": 0.04, "HSE06-D3(BJ)": 0.23, "rev-vdW-DF2": 0.26, "RPBE": 0.58, "ωB97M-V on a cluster": 0.19}, "agreement": "The slab's 3 methods with dispersion agree on the sign, and span 0.22 eV. RPBE, without dispersion, has the same sign as r²SCAN+rVV10.", "zero_point_term_to_add_eV": {"r²SCAN+rVV10": -0.13}}, {"quantity": "desorption energy of what leaves", "definition": "The energy of the products apart less that of the path's end. It includes the surface's relaxation afterwards, and no barrier to it was searched for.", "eV": {"r²SCAN+rVV10": 0.26, "HSE06-D3(BJ)": 0.22, "rev-vdW-DF2": 0.23, "RPBE": -0.14, "ωB97M-V on a cluster": 0.23}, "agreement": "The slab's 3 methods with dispersion agree on the sign, and span 0.04 eV, or 15% of r²SCAN+rVV10's value. RPBE, without dispersion, has the opposite sign to r²SCAN+rVV10.", "zero_point_term_to_add_eV": {"r²SCAN+rVV10": -0.03}}], "rate_constants": {"about": "log₁₀ of rates in s⁻¹ over one saddle at one site, by harmonic transition-state theory. Each takes its method's energies, and r²SCAN+rVV10's quantum vibrations of the atoms that the zero-point terms cover, with those under 50 cm⁻¹ raised to that. The spread is that of the methods with dispersion. It isn't the whole error, since tunnelling, other paths, anharmonic motion and the other atoms' entropy are left out. None is given where a barrier is too low for the theory, or from a molecule that the method binds by under 3kT. They haven't been checked against measurements, and aren't rates of growth or etching.", "tables": [{"of": "From the gas over the saddle. It's for a free site and an ideal gas at 1 Torr, and holds while adsorbed molecules mostly desorb again. None is given where they would mostly fill the site.", "rates": [{"celsius": 25, "log10_per_second": {"r²SCAN+rVV10": -13.6, "HSE06-D3(BJ)": -18.4, "rev-vdW-DF2": -11.4, "RPBE": -17.3, "ωB97M-V on a cluster": -21.5}, "spread_in_decades": 10.1}, {"celsius": 250, "log10_per_second": {"r²SCAN+rVV10": -6.4, "HSE06-D3(BJ)": -9.1, "rev-vdW-DF2": -5.1, "RPBE": -8.5, "ωB97M-V on a cluster": -10.9}, "spread_in_decades": 5.8}, {"celsius": 600, "log10_per_second": {"r²SCAN+rVV10": -2.3, "HSE06-D3(BJ)": -3.9, "rev-vdW-DF2": -1.5, "RPBE": -3.6, "ωB97M-V on a cluster": -5.0}, "spread_in_decades": 3.5}]}, {"of": "From the path's start over the saddle. The molecule can desorb instead, so this doesn't rank gases by how readily they react.", "rates": [{"celsius": 25, "log10_per_second": {"r²SCAN+rVV10": -6.6, "HSE06-D3(BJ)": -11.0, "rev-vdW-DF2": -3.9, "RPBE": null, "ωB97M-V on a cluster": -14.2}, "spread_in_decades": 10.3}, {"celsius": 250, "log10_per_second": {"r²SCAN+rVV10": 1.8, "HSE06-D3(BJ)": -0.8, "rev-vdW-DF2": 3.3, "RPBE": null, "ωB97M-V on a cluster": -2.6}, "spread_in_decades": 5.9}]}, {"of": "Backwards from the path's end over the saddle. The molecule can desorb instead, so this doesn't rank gases by how readily they react.", "rates": [{"celsius": 25, "log10_per_second": {"r²SCAN+rVV10": -4.9, "HSE06-D3(BJ)": -6.5, "rev-vdW-DF2": 1.0, "RPBE": null, "ωB97M-V on a cluster": -10.3}, "spread_in_decades": 11.3}, {"celsius": 250, "log10_per_second": {"r²SCAN+rVV10": 2.3, "HSE06-D3(BJ)": 1.3, "rev-vdW-DF2": 5.6, "RPBE": null, "ωB97M-V on a cluster": -0.8}, "spread_in_decades": 6.4}]}]}, "notes": ["A separate search over sites and conformers found no product of this equation alone that lies more than 0.05 eV below this path's."], "states": {"about": "All of these are r²SCAN+rVV10's, unless a key names another method. An atom's number is its place in the cell, and a bonded neighbour is any atom within about 1.3 times the sum of the covalent radii, which at a saddle can be a mere contact. Energies count from the surface before the step, with any arriving gas far away. An imaginary wavenumber is from DFT's curvature along a direction that the optimiser's model gave, so its size is roughly a lower limit. Stiff vibrations are the harmonic ones above 1300 cm⁻¹, of the atoms around the reacting bonds alone. An atom's moment is that within its Voronoi cell. A slab's gap and edges are those of the whole thin slab at its k-points, surface states and underside included, so they aren't the material's own. Those points omit Γ, so they can overstate even the slab's gap, and serve only to compare states. Where a molecule has no bound empty level, its LUMO is a state of its box. The dipole is the whole cell's, and is positive where its positive end is on top. Bader's charges are left out where their basins were doubtful, and on a slab with covalent bonds between like atoms, where their signs can mislead. Hirshfeld's are on another scale, and are usually several times smaller. ", "in_order": [{"state": "the surface before the step", "is": "a minimum", "stiff_vibrations_per_cm": [2075], "bonded_neighbours_Å": {"Ge49": "Ge41 2.46, Ge42 2.46, Ge52 2.52"}, "hirshfeld_charges_e": {"Ge49": 0.01}, "moments_muB": {"cell": 1.0, "Ge49": 0.58}, "gap_eV": {"r²SCAN+rVV10": 0.75, "HSE06-D3(BJ)": 1.09}, "band_edges_from_the_vacuum_eV": {"r²SCAN+rVV10": {"highest_filled": -4.93, "lowest_empty": -4.18}, "HSE06-D3(BJ)": {"highest_filled": -5.11, "lowest_empty": -4.02}}, "dipole_e_Å": -0.04}, {"state": "the arriving gas", "is": "a molecule of CH₂F₂", "lengths_Å": {"F83–C80": 1.36}, "stiff_vibrations_per_cm": [1437, 1518, 3028, 3103], "bonded_neighbours_Å": {"C80": "H81 1.09, H82 1.09, F83 1.36, F84 1.36", "F83": "C80 1.36"}, "hirshfeld_charges_e": {"C80": 0.13, "F83": -0.12}, "homo_lumo_gap_eV": {"r²SCAN+rVV10": 8.4, "HSE06-D3(BJ)": 9.16}}, {"state": "the path's start", "is": "a minimum", "energy_eV": -0.22, "lengths_Å": {"Ge49–F83": 4.11, "F83–C80": 1.36}, "stiff_vibrations_per_cm": [1432, 1508, 2067, 3031, 3110], "bonded_neighbours_Å": {"Ge49": "Ge41 2.46, Ge42 2.46, Ge52 2.52", "C80": "H81 1.09, H82 1.09, F83 1.36, F84 1.37", "F83": "C80 1.36"}, "hirshfeld_charges_e": {"Ge49": 0.02, "C80": 0.13, "F83": -0.11}, "moments_muB": {"cell": 1.0, "Ge49": 0.57}, "gap_eV": {"r²SCAN+rVV10": 0.76, "HSE06-D3(BJ)": 1.11}, "dipole_e_Å": 0.11}, {"state": "the saddle", "is": "a saddle", "energy_eV": 1.0, "lengths_Å": {"Ge49–F83": 2.04, "F83–C80": 1.79}, "angles_deg": {"C80–F83–Ge49": 155}, "imaginary_wavenumber_per_cm": 626, "stiff_vibrations_per_cm": [1474, 2069, 3113, 3263], "bonded_neighbours_Å": {"Ge49": "F83 2.04, Ge41 2.45, Ge42 2.46, Ge52 2.53", "C80": "H82 1.08, H81 1.08, F84 1.33, F83 1.79", "F83": "C80 1.79, Ge49 2.04"}, "hirshfeld_charges_e": {"Ge49": 0.11, "C80": 0.11, "F83": -0.19}, "moments_muB": {"cell": 1.0, "C80": 0.32, "Ge49": 0.25}, "gap_eV": {"r²SCAN+rVV10": 0.67, "HSE06-D3(BJ)": 0.92}, "dipole_e_Å": 0.27}, {"state": "the path's end", "is": "a minimum", "energy_eV": 0.04, "lengths_Å": {"Ge49–F83": 1.77, "F83–C80": 2.99}, "stiff_vibrations_per_cm": [1441, 2084, 3115, 3278], "bonded_neighbours_Å": {"Ge49": "F83 1.77, Ge41 2.45, Ge42 2.45, Ge52 2.51", "C80": "H81 1.08, H82 1.08, F84 1.35", "F83": "Ge49 1.77"}, "hirshfeld_charges_e": {"Ge49": 0.18, "C80": 0.02, "F83": -0.25}, "moments_muB": {"cell": 1.0, "C80": 0.73}, "gap_eV": {"r²SCAN+rVV10": 1.39, "HSE06-D3(BJ)": 1.75}, "dipole_e_Å": -0.04}, {"state": "the surface after the step", "is": "a minimum", "lengths_Å": {"Ge49–F83": 1.77}, "stiff_vibrations_per_cm": [2089], "bonded_neighbours_Å": {"Ge49": "F83 1.77, Ge41 2.45, Ge42 2.45, Ge52 2.51", "F83": "Ge49 1.77"}, "hirshfeld_charges_e": {"Ge49": 0.18, "F83": -0.26}, "gap_eV": {"r²SCAN+rVV10": 1.39, "HSE06-D3(BJ)": 1.75}, "band_edges_from_the_vacuum_eV": {"r²SCAN+rVV10": {"highest_filled": -5.22, "lowest_empty": -3.83}, "HSE06-D3(BJ)": {"highest_filled": -5.41, "lowest_empty": -3.66}}, "dipole_e_Å": -0.24}, {"state": "the leaving gas", "is": "a molecule of CH₂F", "stiff_vibrations_per_cm": [1452, 3122, 3287], "bonded_neighbours_Å": {"C80": "H81 1.08, H82 1.08, F84 1.34"}, "hirshfeld_charges_e": {"C80": 0.01}, "moments_muB": {"molecule": 1.0, "C80": 0.73, "F84": 0.11}, "homo_lumo_gap_eV": {"r²SCAN+rVV10": 3.51, "HSE06-D3(BJ)": 4.3}}]}, "structures": {"about": "Positions in Å of the reacting groups and the atoms that hold them, with the vacuum along +z. The minima and saddles are r²SCAN+rVV10's. The slab is periodic in its plane, so two bonded atoms may be printed a cell apart.", "the path's start": "Ge41 4.33 4.17 14.04; Ge42 7.14 6.98 14.02; Ge49 6.19 5.12 15.32; Ge52 7.97 3.34 15.28; C80 2.65 5.95 17.93; H81 1.86 6.70 18.02; H82 2.44 5.01 18.46; F83 3.82 6.47 18.39; F84 2.82 5.66 16.60", "the saddle": "Ge41 4.33 4.17 14.01; Ge42 7.14 7.01 14.03; Ge49 6.18 5.13 15.30; Ge52 7.97 3.34 15.30; C80 3.76 6.00 18.03; H81 3.92 7.05 18.24; H82 3.89 5.24 18.80; F83 5.20 5.65 17.02; F84 2.76 5.75 17.20", "the path's end": "Ge41 4.29 4.15 14.03; Ge42 7.16 7.02 14.02; Ge49 6.21 5.11 15.22; Ge52 7.98 3.33 15.29; C80 2.95 5.68 17.82; H81 3.39 6.61 18.18; H82 3.10 4.71 18.28; F83 5.79 5.54 16.89; F84 2.82 5.63 16.47"}, "run_times": ["search for the step's paths with the learned potential PET-MAD and D3(BJ) (84 atoms): 1,458 s on 16 vCPUs (AMD EPYC).", "starts for a second search with the learned potential PET-MAD and D3(BJ) (84 atoms): 340 s on 8 vCPUs (AMD EPYC).", "searches for saddles and their ends with a learned potential, and not DFT (84 atoms): 56 s on one shared H100.", "single points on a second search's paths with the learned potential PET-MAD and D3(BJ) (84 atoms): 91 s on 4 vCPUs (AMD EPYC).", "search for the lowest product with the learned potential PET-MAD and D3(BJ) (84 atoms): 87 s on 16 vCPUs (Intel Xeon).", "first guesses at the step's saddles with the learned potential PET-MAD and D3(BJ) (84 atoms): 245 s on 16 vCPUs (AMD EPYC).", "relaxations with a learned potential, and not DFT (80 atoms): 4 s on one shared H100.", "checks of the proposed structures with the learned potential PET-MAD and D3(BJ) (84 atoms): 33 s on 8 vCPUs (Intel Xeon).", "single points of a molecule or a capped cluster in HSE06-D3(BJ), ωB97M-V, r²SCAN+rVV10, in a triple-zeta basis, in PySCF, 7 runs (4 to 18 atoms): 28 to 482 s each on 8 vCPUs (AMD EPYC, Intel Xeon)."]}